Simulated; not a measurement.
{"formula": "Cu2CoSnS4", "space_group": "I-42m", "property": "relaxed structure and ground state", "method": {"name": "vdW-DF2", "program": "VASP 6.6.1", "in_general": "The crystal is relaxed with density functional theory in VASP, a plane-wave PAW code, using vdW-DF2, a nonlocal van der Waals functional, with spin. DFT starts from a learned potential's guess (PET-MAD or PET-OMat) where that lies near the starting structure, and from the starting structure too where the guess goes far. A few collinear magnetic orders are tried wherever a moment survives, and the relaxation keeps the starting symmetry unless such an order lowers it. All this is at 0 K, for perfectly ordered crystals, without zero-point energy, spin–orbit coupling or a Hubbard U. VASP gives the energies, forces and stresses, and our own optimiser moves the atoms and the cell, with the stress corrected for the finite cutoff.", "caveats": ["This functional's exchange is a GGA's, which makes a magnetic insulator's gap far too narrow, or closes it. In our test rev-vdW-DF2 gave NiCl₂ 1.0 eV, where HSE06 gave 4.2.", "The ground state's runs didn't search the filling of the open d or f shell, so a state of lower energy, perhaps with a gap, may have been missed."]}, "notes": ["This functional's exchange is a GGA's, which makes a magnetic insulator's gap far too narrow, or closes it. In our test rev-vdW-DF2 gave NiCl₂ 1.0 eV, where HSE06 gave 4.2."], "caution": "Some of these results are doubtful; see the notes after them.", "values": {"volume_Å3_per_atom": 21.67, "density_g_per_cm3": 4.15, "formation_energy_eV_per_atom": -0.43, "band_gap_eV": 0.07, "least_direct_gap_eV": 0.1, "magnetic_order": "antiferromagnetic", "net_spin_moment_μB_per_formula_unit": 0.0, "largest_atomic_spin_moment_μB": 2.06}, "structure": {"cell": {"a": 5.586, "c": 11.112}, "sites": [["Cu", "4d", 0, 0.5, 0.25], ["Co", "2a", 0, 0, 0], ["Sn", "2b", 0, 0, 0.5], ["S", "8i", 0.2323, 0.2323, 0.1301]], "relaxed_in": "vdW-DF2", "starting_structure": "a measured one from the Crystallography Open Database", "before_relaxation": {"space_group": "I-42m", "cell": {"a": 5.396, "c": 10.789}, "sites": [["Cu", "4d", 0, 0.5, 0.25], ["Co", "2a", 0, 0, 0], ["Sn", "2b", 0, 0, 0.5], ["S", "8i", 0.2421, 0.2421, 0.1332]]}}, "measured": ["Measured at an unlisted temperature: a = 5.396 Å and c = 10.789 Å (Gulay et al., Journal of Alloys and Compounds 377, 306, 2004; COD 1533607). The relaxed volume is 10.4% larger. In the measured cell, the relaxed fractional coordinates put every atom within 0.09 Å of its measured place."], "notes_on_the_results": {"notes": ["Relaxed Cu₂CoSnS₄: space group I-42m, 8 atoms in the primitive cell, 21.67 Å³ per atom, 4.15 g/cm³", "Neighbours: Cu has 4 S at 2.39 Å [CuS₄ tetrahedron]. Co has 4 S at 2.34 Å [CoS₄ tetrahedron, angles 104 to 113°]. Sn has 4 S at 2.56 Å [SnS₄ tetrahedron]. S has 1 Co at 2.34 Å, 2 Cu at 2.39 Å and 1 Sn at 2.56 Å. The shortest Cu–Co distance is 3.94 Å, Cu–Sn 3.94 Å, Cu–Cu 3.95 Å and Co–Sn 3.95 Å.", "Formation energy: −0.430 eV per atom, from fcc Cu (space group Fm-3m), ferromagnetic hcp Co (space group P6_3/mmc), grey Sn (space group Fd-3m) and orthorhombic S₈ (space group Fddd).", "Magnetism: antiferromagnetic, with no net moment. Spins are opposed in half of the Co–Co pairs at 5.59 Å and in half at 6.82 Å. The spins form alternating (101) layers, 5.0 Å apart. The moments within atomic spheres, whose radii are about 0.4 of each atom's shortest bond and so grow with it, are Cu ±0.03, Co ±2.06, S ±0.05 μB.", "This is the lowest state found from five collinear starts. On the structure relaxed from parallel spins, rougher runs with fewer k-points give the states these energies in meV per Co, by the share of Co–Co pairs that are opposed: this order (half at 5.60 Å and half at 6.81 Å), −39; none at 5.60 Å and all at 6.81 Å, −30; all at 5.60 Å and half at 6.81 Å, −16.0; parallel, 0. With each relaxed and with the full k-points, this state lies 37 meV per Co below parallel spins. The list leaves out the state without moments, which lies at +630.", "By our own fit to the orders' energies, the couplings compete. So a non-collinear order, which this search leaves out, may be lower.", "Band gap (vdW-DF2): 0.07 eV, indirect. The least direct gap is 0.10 eV. That is in the zone of the magnetic cell, which is twice as large as the crystal's primitive cell and folds its bands."], "on_the_method": {"caveats": ["By our own fit to the orders' energies, the couplings compete. So a non-collinear order, which this search leaves out, may be lower."]}}, "run_times": {"this_calculation": ["VASP, vdW-DF2 single point, 5 runs (8 atoms): from 50 s (147 k-points, light settings) to 2.4 min (245 k-points, spin-polarised) on 16 vCPUs, summing to 7.4 min.", "VASP, vdW-DF2 single point, 6 runs (16 atoms, spin-polarised): from 99 s to 4.7 min (both of those: 64 k-points, light settings) on 32 vCPUs, summing to 20 min.", "The learned potential PET-OMat, finite-difference Hessian to precondition DFT's relaxation, 2 runs: 10 s (16 atoms) and 11 s (8 atoms) on 4 vCPUs (AMD EPYC).", "VASP, vdW-DF2 relaxation (8 atoms, 147 k-points, spin-polarised, 3 steps): 5.1 min on 16 vCPUs (AMD EPYC).", "VASP, vdW-DF2 relaxation (16 atoms, 64 k-points, spin-polarised, 3 steps): 9.6 min on 32 vCPUs (Intel Xeon).", "VASP, vdW-DF2 single point with band energies (16 atoms, 128 k-points, bands at 206 k-points, spin-polarised): 30 min on 32 vCPUs (AMD EPYC).", "Together these used 35 vCPU-hours."]}}